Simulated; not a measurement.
{"formula": "Na2CaLaF8", "space_group": "Pmmm", "property": "band gap", "method": {"name": "HSE06, without phonons or spin–orbit coupling", "program": "dft", "known_error": "In our tests HSE06 and r²SCAN disagreed on which magnets are half-metals, as on Co₂MnSi and Co₂FeSi, and we have no test of one spin's gap against measurement."}, "notes": ["HSE06 exaggerates a metal's splitting of the spins, and can make a half-metal of one that really has no such gap, or no moments.", "The calculation keeps the crystal's symmetry, so it could miss a gap that needs orbitals or charges to order, or atoms to pair.", "The remaining notes are on the crystal's structure and ground state.", "r²SCAN can give a metal moments that are too large, or that the real one lacks, and can choose the wrong order."], "caution": "The crystal's structure or ground state is in some doubt; see the notes after the results.", "structure": {"cell": {"a": 4.037, "b": 5.264, "c": 7.973}, "sites": [["Na", "2q", 0, 0, 0.2453], ["Ca", "1f", 0.5, 0.5, 0], ["La", "1h", 0.5, 0.5, 0.5], ["F", "2m", 0, 0.2687, 0], ["F", "2n", 0, 0.2501, 0.5], ["F", "4v", 0.5, 0.2533, 0.2444]], "relaxed_in": "r²SCAN", "starting_structure": "a calculated one from the Alexandria database"}, "values": {"band_gap_eV": 0.0, "gap_of_one_spin_eV": 9.11, "sizes_of_the_largest_moments_within_atomic_spheres_μB": {"F": 0.35}}, "ground_state": {"method": "r²SCAN", "program": "dft", "energy_above_hull_meV_per_atom": 69, "band_gap_eV": 0.0, "magnetic_order": "ferromagnetic", "kind_of_order_is_decided_in_this_method": false}, "notes_on_the_results": {"notes": ["It is a half-metal in HSE06: the majority spin has a gap of 9.11 eV, with the Fermi level about 0.5 eV above the gap's lower edge.", "In r²SCAN it is a half-metal too.", "The remaining notes are on the crystal's structure and ground state.", "The magnetic order is undecided, since the lowest states are too close to rank with confidence.", "The ground state's Fermi level lies about 0.4 eV below a gap of about 6.8 eV, with 1 hole between them for every 12 atoms. The crystal's carriers and moments are those of holes in its anions' p bands. A functional without exact exchange spreads such holes too far, and so can a hybrid on the same symmetric structure. A real crystal would probably trap them, on single anions or in bonds between two, and not be a magnetic metal."]}, "run_times": {"this_property": ["HSE06 single point with band energies (12 atoms, 108 k-points, bands at 11 k-points, spin-polarised): 81 s on 16 vCPUs (Intel Xeon)."]}}